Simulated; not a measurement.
{"formula": "RbTl2Sn2I7", "space_group": "Imm2", "property": "orbital make-up of the electronic states", "method": {"name": "r²SCAN+rVV10, with Löwdin's projections of the states", "program": "our DFT code", "known_error": "In our tests on 61 crystals, our DFT code and VASP agreed within 0.05 eV on a centre and 1 point on a share nine times in ten, but another choice of orbitals often changes a share by 10 to 60% of itself, and typically moves a centre by 0.1 eV, or by 0.3 for an early metal's d and 0.7 for a metal's p."}, "notes": ["Our DFT code projects the states on free atoms' orbitals, made orthogonal by Löwdin's method, and our own script averages over energy, so counts and shares are approximate.", "A shell's centre is the mean energy of the middle 80% of its filled states, over all its element's atoms, and its marks are the means around their 10% and 90% points. Its count includes its share of the bonds, so a formally empty shell has one too.", "Energies are from the valence-band top, and states are counted down to −17 eV. A shell may have gaps between its marks, so its centre is a mean and needn't be a level. Weight in a distant band can pull a mark far out, and the centre too.", "The shares of the highest filled and the lowest empty state are means over any states that are degenerate with them. Those within 0.3 eV can differ, since a flatter band nearby can outweigh that state.", "The rest of the states lies in shells that aren't named, such as most elements' outer s, or in no orbital, as between the atoms. Most metals' empty p shells aren't projected on, so their neighbours' counts and shares take in part of that weight.", "These states are calculated without spin–orbit coupling, which would split I 5p, Rb 4p, Sn 5p and Tl 6p.", "The remaining notes are on the crystal's structure and ground state.", "Without spin–orbit coupling, the gap in r²SCAN+rVV10 of a halide of Tl or Pb is typically about 10% too narrow.", "With spin–orbit coupling a gap in r²SCAN+rVV10 is usually too narrow, so it needn't be nearer the real one than the gap without."], "caution": "The crystal's structure or ground state is in some doubt; see the notes after the results.", "values": {"filled_shells": {"Rb 4p": {"electrons_per_atom": 6.0, "centre_eV": -11.22, "lower_mark_eV": -11.3, "upper_mark_eV": -11.2}, "Tl 6s": {"electrons_per_atom": 1.9, "centre_eV": -4.86, "lower_mark_eV": -6.0, "upper_mark_eV": -1.3}, "Tl 6p": {"electrons_per_atom": 1.0, "centre_eV": null, "lower_mark_eV": null, "upper_mark_eV": -1.8}, "Sn 5s": {"electrons_per_atom": 1.9, "centre_eV": -5.97, "lower_mark_eV": -9.0, "upper_mark_eV": -0.9}, "Sn 5p": {"electrons_per_atom": 1.8, "centre_eV": null, "lower_mark_eV": null, "upper_mark_eV": -1.5}, "I 5p": {"electrons_per_atom": 5.3, "centre_eV": -2.26, "lower_mark_eV": -4.1, "upper_mark_eV": -1.2}}, "shares_within_0.3_eV_of_the_valence_band_top_percent": {"I 5p": 63, "Sn 5s": 27, "Sn 5p": 7, "Tl 6p": 1, "the rest": 2}, "shares_within_0.3_eV_of_the_conduction_band_bottom_percent": {"Sn 5p": 52, "Tl 6p": 18, "I 5p": 14, "Sn 5s": 3, "Tl 6s": 2, "the rest": 11}, "shares_of_the_highest_filled_state_percent": {"I 5p": 66, "Sn 5s": 27, "Sn 5p": 5, "Tl 6p": 1, "the rest": 2}, "shares_of_the_lowest_empty_state_percent": {"Sn 5p": 53, "Tl 6p": 19, "I 5p": 13, "Sn 5s": 3, "Tl 6s": 3, "the rest": 10}}, "structure": {"cell": {"a": 6.15, "b": 26.007, "c": 6.781}, "sites": [["Rb", "2a", 0, 0, 0], ["Tl", "4d", 0, 0.2902, 0.541], ["Sn", "4d", 0, 0.3845, 0.9317], ["I", "2b", 0, 0.5, 0.826], ["I", "4d", 0, 0.1202, 0.3628], ["I", "4d", 0, 0.2651, 1.056], ["I", "4d", 0, 0.4135, 0.3434]], "relaxed_in": "r²SCAN+rVV10", "starting_structure": "a calculated one from the Alexandria database"}, "ground_state": {"method": "r²SCAN+rVV10", "program": "our DFT code", "energy_above_hull_meV_per_atom": 73, "magnetic_order": "none"}, "notes_on_the_results": {"notes": ["Part of Tl 6p lies far down, among the s bands, which pull its lower mark down to −12.7 eV, and can pull its centre too, which comes out at −4.19 eV, so neither is given as a value.", "Part of Sn 5p lies far down, among the s bands, which pull its lower mark down to −11.9 eV, and can pull its centre too, which comes out at −4.09 eV, so neither is given as a value.", "The highest energy at which Rb 4p holds most of the states is −11.16 eV, with no empty range between that and the next filled states.", "The remaining notes are on the crystal's structure and ground state.", "The crystal's relaxation moved far from the starting structure."]}, "run_times": {"this_property": ["Our DFT code, r²SCAN+rVV10 single point with density of states (12 atoms, 5×5×5 k-mesh, 10×10×10 k-mesh for the density of states): 2.9 min on 16 vCPUs (Intel Xeon)."]}}